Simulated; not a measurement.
{"formula": "La2Ni3IrAs4", "space_group": "P-4m2", "property": "Mössbauer parameters", "of": {"nucleus": "193Ir"}, "method": {"name": "r²SCAN", "program": "dft", "known_error": "These runs use the DFT code's usual PAW data, as the ground state did."}, "notes": ["The hyperfine field rests on the calculated magnetic order, leaves out its orbital and dipolar parts, which can be as large, and isn't given as a value. It has hardly been tested at this nucleus, and may be several times off.", "Spin–orbit coupling is left out, which can move the gradients at and beside Ir. In our tests it moved some heavy elements' by next to nothing, and Bi's in Bi₂Se₃ by over half.", "The gradients are those of the magnetic state, whose order, uneven filling of the orbitals or slight distortion can give a site a gradient or an asymmetry that the structure's symmetry forbids.", "The gradient at Ir depends on how its open d shell is filled, which spin–orbit coupling, left out here, can change. In our tests on four salts of Fe with nearly degenerate d orbitals, the splittings were mostly 1.6 to 3 times too large.", "The remaining notes are on the crystal's structure and ground state.", "r²SCAN can give a metal moments that are too large, or that the real one lacks, and can choose the wrong order."], "caution": "The crystal's structure or ground state is in some doubt; see the notes after the results.", "values": {"sites": {"Ir": {"isomer_shift_mm_per_s": -0.8, "quadrupole_splitting_mm_per_s": -2.02, "Vzz_1e21_V_per_m2": -13.1, "asymmetry": 0, "Vzz_axis": "along c", "contact_hyperfine_field_T": null}}}, "structure": {"cell": {"a": 4.257, "c": 9.651}, "sites": [["La", "2g", 0, 0.5, 0.2541], ["Ni", "1a", 0, 0, 0], ["Ni", "2g", 0, 0.5, 0.6124], ["Ir", "1b", 0.5, 0.5, 0], ["As", "1c", 0.5, 0.5, 0.5], ["As", "1d", 0, 0, 0.5], ["As", "2g", 0, 0.5, 0.8615]], "relaxed_in": "r²SCAN", "starting_structure": "a calculated one from the Alexandria database"}, "ground_state": {"method": "r²SCAN", "program": "dft", "energy_above_hull_meV_per_atom": null, "magnetic_order": "ferromagnetic", "kind_of_order_is_decided_in_this_method": false}, "notes_on_the_results": {"notes": ["The parameters are for atoms at rest. Velocities are for the γ ray of 73 keV. The splitting has the sign of eQVzz, for the ground level's tabulated quadrupole moment Q of +751 mb (Stone, IAEA, INDC(NDS)-0833, 2021).", "At Ir the calculation gives a contact hyperfine field of +15.4 T, counted as positive along the crystal's net spin moment.", "By Löwdin's projections in the DFT code, Ir's d orbitals hold 8.12 electrons, and dxy + dx²−y² − (dxz + dyz)/2 − dz² is −0.07, with z along the axis of Vzz. These counts move charge from anions to cations, so they compare only between sites with like neighbours, and to about 0.03 electron. A positive imbalance makes Vzz more positive, but uneven p orbitals, which aren't counted, often outweigh it.", "The isomer shift is against Ir metal, from the density at the nucleus by a straight line that is fitted to the measured shifts of 7 sites. So few sites make the known error itself unsure, and five of them are complex ions, which we calculated in salts of our own choice.", "The remaining notes are on the crystal's structure and ground state.", "The magnetic order is undecided, since the lowest states are too close to rank with confidence.", "We don't give the energy above the hull, which is in doubt."]}, "run_times": {"this_property": ["r²SCAN single point with electric field gradients (10 atoms, 2,250 k-points, spin-polarised): 5.6 min on 16 vCPUs (Intel Xeon).", "r²SCAN single point with electric field gradients on a coarser k-mesh as a check, 3 runs (10 atoms, 1,152 k-points, spin-polarised): 4.4 to 12 min each on 4 vCPUs (Intel Xeon), summing to 25 min.", "r²SCAN search for the lowest filling of the orbitals with electric field gradients on a coarser k-mesh as a check (10 atoms, 1,152 k-points, spin-polarised): 17 min on 4 vCPUs (Intel Xeon).", "r²SCAN single point (10 atoms, 512 k-points, spin-polarised): 64 s on 16 vCPUs (AMD EPYC).", "Together these used 4.6 vCPU-hours."]}}